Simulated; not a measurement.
{"material": "amorphous SiO₂/largely crystalline HfO₂ with an oxide layer of 50% B and 50% Ca, at 10.9×10¹⁴ cations/cm²", "family": "thinner and thicker dipole layers between amorphous silica and largely crystalline hafnia", "design": {"dopant": "B", "codopant": "Ca", "share": 50, "cations": 12}, "added_cations_1e14_per_cm2": {"B": 5.44, "Ca": 5.44}, "method": "Learned potentials made this structure. NEP89 quenched the two films, and PET-MAD relaxed them, and then, with every mass set to 25 u, melted the middle of the stack at 5000 K, held it at 3200 K for 4.5 ps, cooled it to 1400 K in 9 ps and then to 100 K, and relaxed it. r²SCAN at 500 eV (PAW, Γ point, dipole correction) then relaxed it for up to 12 steps, towards 0.12 eV/Å. Atoms tagged 0 stayed where the potentials put them, and those tagged 2 moved as one body. The undoped stacks' and crystalline oxides' values were calculated beforehand in the DFT code, with the same PAW files. A threshold shift is the vacuum step of a blank, which is the same stack with a layer of HfO₂, less this stack's. The blank's layer has as many cations as this one. What HSE06 adds to the blank is taken from a blank with eight. No cell was tested for whether bonds still join the silica to the hafnia.", "check_against_measurements": "At this dose the method failed its check. With La, Al and Y, mean shifts from the blank were 0.37 V off, where predicting no shift gives 0.29, though the three came out in the measured order. From the stack with no layer, which wasn't the check's zero, they were 0.20 V off. The measured values were interpolated or scaled from other doses, and the other elements and quantities are unchecked at this one. No measured shift was compared for B. No measured shift was compared for Ca.", "limits": "There is no silicon channel, gate metal or fixed charge, and the layer was put at the interface by hand. The potentials have no explicit long-range electrostatics. PET-MAD's energies favour large dipoles more than r²SCAN's do, so it probably exaggerates differences between layers. The slab's free faces can set its gap. The melt's height is fixed by an assumed volume for each oxide, which the added thickness mostly repeats.", "note": "This is one small glass. Its step scatters from glass to glass by 0.6 to 1.2 V, depending on the layer, so only the mean of many is a prediction. A state's shares are as the DFT code divides it among the atoms, and another division would give other shares.", "zero_of_the_shifts": "The blank only adds HfO₂ to HfO₂, which should shift nothing, yet its vacuum step lies 0.41 ± 0.05 V from that of the stack with no layer, for an unknown cause. So the zero of these shifts is unsure by about that much, and those from the blank were mostly more negative than the measured ones.", "threshold_shift_of_all_cells_V": {"mean": -0.853, "standard_error": 0.074, "cells": 128, "mean_from_the_stack_with_no_layer": -0.443}, "r2SCAN": {"vacuum_step_hafnia_less_silica_eV": 0.236, "slab_gap_eV": 4.003, "highest_filled_state_shares": {"O": 0.94, "Si": 0.0, "Hf": 0.04, "Ca": 0.02, "B": 0.0}, "lowest_empty_state_shares": {"O": 0.71, "Si": 0.26, "Hf": 0.0, "Ca": 0.02, "B": 0.01}, "threshold_shift_V": -1.844, "largest_force_left_eV_per_angstrom": 1.733, "dopants": {"B": {"effective_coordination_number": 3.11, "oxygen_bond_angstrom": 1.389, "share_of_its_oxygens_on_Si": 0.6, "share_of_its_oxygens_on_Hf": 0.07}, "Ca": {"effective_coordination_number": 5.33, "oxygen_bond_angstrom": 2.373, "share_of_its_oxygens_on_Si": 0.38, "share_of_its_oxygens_on_Hf": 0.69}}, "Si_O_Si_bridges": 39, "oxygens_on_one_Si": 18, "O_O_bonds": 0}, "structure_from_the_learned_potentials": {"cell_angstrom": [10.5, 10.5, 30.0], "elements": "O Si O O O O Si O O O Si O O O Si O O Si O Si O Si O O O Si O Si Si O Si Si O O O O Si O O O O O Si O O O O O Si Si Si Si O O O O O O O O Si O O Si Si Si O O Si O Si O Hf O O O Hf Hf Hf O O O Hf Hf O O O Hf Hf O O Hf O O O O Hf O O Hf Hf Hf O O O O O O Hf O Hf O O O O O Hf O Hf Hf O Hf O Hf O O O O O O Hf O Hf O O O O O Hf Hf O O O O O Ca Ca O O B O B O O O O B Ca B Ca O B O Ca O O O O B O Ca", "tags": "101011110110010110111010100010111101110000100001001010100100000101101100222222211122122112121111122112221122211121212121212121212211221212111211111111111111111111111111111", "positions_angstrom": [[6.636, 2.639, 16.535], [9.276, 6.598, 8.941], [1.157, 10.29, 10.166], [2.996, 5.014, 5.224], [8.859, 0.133, 10.513], [4.778, 0.554, 13.51], [9.294, 5.549, 11.686], [4.964, 8.763, 12.259], [1.563, 6.036, 6.955], [8.717, 6.476, 10.466], [10.434, 0.431, 11.046], [9.256, 2.443, 7.508], [2.486, 1.594, 8.948], [8.853, 1.334, 15.695], [8.118, 1.306, 7.397], [6.252, 0.221, 11.148], [3.576, 5.336, 11.984], [5.619, 5.34, 8.495], [3.554, 0.418, 11.282], [2.691, 0.284, 9.914], [8.111, 4.725, 12.34], [3.418, 9.474, 7.478], [2.455, 1.63, 14.255], [8.483, 7.932, 8.422], [7.434, 2.719, 13.941], [4.455, 5.193, 5.927], [5.246, 6.572, 5.564], [1.819, 4.564, 6.291], [7.904, 2.6, 15.516], [4.248, 5.209, 7.584], [3.605, 0.462, 14.665], [0.772, 3.416, 10.418], [3.155, 3.374, 16.1], [10.433, 4.643, 11.062], [0.328, 7.123, 8.887], [7.799, 9.25, 13.937], [4.897, 10.374, 12.049], [0.72, 3.371, 15.566], [0.644, 3.569, 8.795], [4.739, 2.2, 7.641], [10.146, 8.079, 6.513], [4.772, 8.794, 6.902], [7.997, 8.834, 15.455], [6.522, 4.073, 7.976], [7.016, 1.912, 6.363], [3.622, 9.763, 9.08], [6.17, 6.789, 8.023], [7.637, 2.403, 11.263], [5.922, 2.996, 6.885], [5.887, 7.631, 6.649], [7.47, 1.039, 10.412], [8.675, 8.676, 6.997], [10.385, 10.172, 12.431], [8.685, 10.321, 7.046], [0.13, 2.037, 10.959], [0.257, 4.085, 6.188], [2.465, 3.141, 6.812], [9.568, 9.056, 15.922], [2.119, 8.528, 7.331], [7.323, 1.287, 8.812], [10.026, 3.853, 7.642], [3.101, 0.407, 6.745], [5.366, 3.873, 5.625], [5.156, 5.3, 11.664], [0.922, 7.451, 7.394], [7.227, 3.377, 12.503], [5.704, 3.905, 12.297], [9.201, 5.213, 8.042], [2.208, 3.146, 14.8], [5.432, 5.302, 10.074], [3.167, 1.871, 7.493], [7.318, 8.254, 6.159], [9.729, 2.408, 23.247], [8.374, 9.412, 24.707], [3.124, 5.908, 24.717], [8.374, 5.907, 24.709], [9.742, 5.907, 23.24], [7.073, 4.155, 24.346], [9.742, 9.409, 23.238], [5.362, 7.674, 14.39], [3.029, 1.557, 18.468], [1.91, 6.841, 19.857], [1.827, 7.657, 24.347], [7.079, 7.658, 24.338], [9.303, 4.709, 18.794], [8.316, 0.672, 22.757], [5.924, 2.41, 24.775], [9.406, 0.178, 17.258], [8.138, 7.287, 20.4], [3.066, 4.15, 22.766], [9.881, 7.419, 19.192], [1.82, 0.66, 24.354], [0.953, 0.703, 16.518], [5.437, 0.509, 18.823], [1.761, 4.292, 18.322], [7.297, 9.662, 16.707], [3.782, 7.705, 20.354], [0.672, 2.408, 24.776], [5.595, 4.156, 22.962], [3.306, 0.645, 20.43], [0.495, 5.775, 18.611], [4.49, 5.908, 23.244], [0.346, 4.155, 22.964], [5.934, 5.913, 24.767], [1.575, 7.078, 17.018], [1.401, 0.804, 20.578], [3.078, 7.66, 22.763], [5.594, 0.662, 22.962], [4.478, 2.409, 23.253], [10.226, 1.946, 18.423], [4.972, 1.97, 17.551], [9.565, 5.884, 21.182], [5.935, 9.406, 24.768], [9.606, 2.483, 21.139], [5.605, 7.66, 22.95], [0.278, 9.812, 18.562], [7.073, 0.661, 24.346], [8.31, 0.255, 19.0], [4.489, 9.41, 23.246], [9.99, 0.837, 20.133], [3.116, 2.411, 24.735], [0.75, 8.597, 20.01], [8.317, 4.149, 22.758], [8.595, 4.158, 20.594], [0.683, 5.912, 24.771], [6.955, 8.926, 20.441], [3.123, 9.411, 24.718], [2.632, 9.287, 19.532], [0.346, 0.662, 22.963], [3.065, 0.672, 22.768], [5.359, 4.116, 20.452], [4.441, 5.886, 21.034], [1.821, 4.155, 24.353], [8.366, 2.41, 24.726], [9.798, 9.434, 21.113], [0.356, 7.659, 22.954], [4.455, 2.314, 21.061], [8.329, 7.66, 22.753], [6.431, 9.057, 18.515], [1.441, 2.407, 17.556], [7.423, 7.251, 15.582], [0.682, 9.405, 24.77], [10.118, 4.975, 14.176], [4.42, 9.528, 21.167], [0.64, 7.064, 14.731], [7.518, 5.424, 17.308], [0.588, 10.225, 14.507], [5.85, 6.6, 12.335], [9.889, 6.73, 12.691], [10.122, 4.402, 15.495], [5.525, 5.971, 16.105], [0.757, 6.636, 16.045], [7.447, 7.351, 18.477], [10.453, 5.558, 16.458], [4.919, 3.875, 18.526], [4.727, 7.92, 18.625], [10.398, 6.255, 13.904], [6.711, 0.728, 20.848], [2.686, 4.321, 12.196], [2.466, 9.595, 17.215], [2.231, 3.619, 11.102], [6.063, 6.922, 15.346], [2.286, 4.108, 13.494], [8.602, 8.758, 12.072], [7.023, 5.536, 20.424], [8.813, 3.942, 15.876], [4.278, 0.771, 16.109], [2.752, 9.626, 14.841], [5.374, 7.708, 13.035], [6.987, 2.957, 20.346], [3.672, 5.355, 17.266]]}, "structure_after_r2SCAN": {"cell_angstrom": [10.5, 10.5, 30.0], "elements": "O Si O O O O Si O O O Si O O O Si O O Si O Si O Si O O O Si O Si Si O Si Si O O O O Si O O O O O Si O O O O O Si Si Si Si O O O O O O O O Si O O Si Si Si O O Si O Si O Hf O O O Hf Hf Hf O O O Hf Hf O O O Hf Hf O O Hf O O O O Hf O O Hf Hf Hf O O O O O O Hf O Hf O O O O O Hf O Hf Hf O Hf O Hf O O O O O O Hf O Hf O O O O O Hf Hf O O O O O Ca Ca O O B O B O O O O B Ca B Ca O B O Ca O O O O B O Ca", "tags": "101011110110010110111010100010111101110000100001001010100100000101101100222222211122122112121111122112221122211121212121212121212211221212111211111111111111111111111111111", "positions_angstrom": [[6.719, 2.89, 16.42], [9.276, 6.598, 8.941], [1.176, 10.296, 10.186], [2.996, 5.014, 5.224], [8.907, 0.154, 10.472], [4.887, 0.517, 13.398], [9.291, 5.558, 11.663], [4.888, 8.747, 12.075], [1.563, 6.036, 6.955], [8.694, 6.489, 10.445], [10.457, 0.452, 11.069], [9.256, 2.443, 7.508], [2.486, 1.594, 8.948], [8.788, 1.346, 15.478], [8.118, 1.306, 7.397], [6.295, 0.176, 11.061], [3.549, 5.362, 11.969], [5.619, 5.34, 8.495], [3.597, 0.487, 11.232], [2.7, 0.295, 9.916], [8.097, 4.742, 12.291], [3.418, 9.474, 7.478], [2.583, 1.598, 14.188], [8.483, 7.932, 8.422], [7.368, 2.76, 13.85], [4.455, 5.193, 5.927], [5.246, 6.572, 5.564], [1.819, 4.564, 6.291], [7.947, 2.689, 15.388], [4.248, 5.209, 7.584], [3.748, 0.457, 14.582], [0.785, 3.43, 10.427], [3.243, 3.284, 16.104], [10.418, 4.664, 11.003], [0.328, 7.123, 8.887], [7.69, 9.183, 13.729], [4.934, 10.36, 11.948], [0.783, 3.366, 15.521], [0.644, 3.569, 8.795], [4.739, 2.2, 7.641], [10.146, 8.079, 6.513], [4.772, 8.794, 6.902], [7.922, 8.792, 15.258], [6.522, 4.073, 7.976], [7.016, 1.912, 6.363], [3.622, 9.763, 9.08], [6.17, 6.789, 8.023], [7.638, 2.419, 11.204], [5.922, 2.996, 6.885], [5.887, 7.631, 6.649], [7.505, 1.034, 10.401], [8.675, 8.676, 6.997], [10.386, 10.183, 12.445], [8.685, 10.321, 7.046], [0.132, 2.055, 10.96], [0.257, 4.085, 6.188], [2.465, 3.141, 6.812], [9.493, 9.03, 15.704], [2.119, 8.528, 7.331], [7.323, 1.287, 8.812], [10.026, 3.853, 7.642], [3.101, 0.407, 6.745], [5.366, 3.873, 5.625], [5.12, 5.328, 11.641], [0.922, 7.451, 7.394], [7.197, 3.403, 12.426], [5.679, 3.913, 12.194], [9.201, 5.213, 8.042], [2.265, 3.06, 14.83], [5.38, 5.317, 10.047], [3.167, 1.871, 7.493], [7.318, 8.254, 6.159], [9.634, 2.59, 22.951], [8.279, 9.594, 24.411], [3.028, 6.09, 24.421], [8.278, 6.089, 24.412], [9.646, 6.089, 22.944], [6.977, 4.337, 24.05], [9.646, 9.591, 22.942], [5.272, 7.743, 14.25], [3.206, 1.4, 18.184], [1.776, 6.935, 19.618], [1.732, 7.84, 24.051], [6.983, 7.84, 24.042], [9.108, 4.744, 18.528], [8.22, 0.854, 22.461], [5.829, 2.592, 24.479], [9.335, 0.212, 17.028], [7.92, 7.324, 20.026], [2.97, 4.332, 22.47], [9.658, 7.471, 18.738], [1.724, 0.842, 24.058], [0.98, 0.726, 16.401], [5.587, 0.678, 18.555], [1.628, 4.274, 18.212], [7.191, 9.628, 16.466], [3.58, 7.92, 20.211], [0.576, 2.59, 24.48], [5.499, 4.338, 22.666], [3.149, 0.888, 20.234], [0.333, 5.75, 18.502], [4.394, 6.09, 22.948], [0.25, 4.338, 22.668], [5.838, 6.095, 24.471], [1.651, 7.176, 16.855], [1.346, 1.731, 19.701], [2.982, 7.842, 22.466], [5.498, 0.844, 22.666], [4.382, 2.591, 22.957], [9.918, 2.006, 18.064], [5.008, 2.124, 17.324], [9.522, 6.022, 20.813], [5.839, 9.589, 24.472], [9.483, 2.604, 20.864], [5.509, 7.842, 22.654], [0.241, 9.917, 18.401], [6.977, 0.843, 24.05], [8.259, 0.281, 18.755], [4.393, 9.592, 22.95], [9.924, 0.987, 19.836], [3.02, 2.593, 24.439], [0.469, 8.553, 19.767], [8.221, 4.331, 22.462], [8.442, 4.236, 20.342], [0.587, 6.094, 24.475], [6.892, 9.004, 20.144], [3.028, 9.593, 24.422], [2.245, 9.516, 19.833], [0.25, 0.844, 22.667], [2.969, 0.854, 22.472], [5.237, 4.281, 20.23], [4.337, 6.097, 20.73], [1.725, 4.337, 24.057], [8.27, 2.592, 24.43], [9.759, 9.666, 20.861], [0.261, 7.841, 22.658], [4.316, 2.495, 20.799], [8.234, 7.842, 22.457], [6.26, 9.199, 18.259], [1.388, 2.289, 17.726], [7.342, 7.204, 15.372], [0.586, 9.587, 24.474], [10.319, 4.988, 14.016], [4.407, 9.751, 20.874], [0.7, 7.145, 14.599], [7.35, 5.368, 17.034], [0.747, 10.012, 14.482], [5.846, 6.622, 12.261], [9.909, 6.766, 12.609], [10.242, 4.408, 15.359], [5.352, 6.032, 15.937], [0.825, 6.701, 15.923], [7.074, 7.335, 18.227], [10.55, 5.595, 16.307], [4.866, 4.034, 18.306], [4.362, 8.365, 18.386], [10.499, 6.295, 13.791], [6.666, 0.815, 20.582], [2.711, 4.305, 12.235], [2.607, 9.6, 17.187], [2.221, 3.62, 11.135], [5.955, 6.947, 15.182], [2.399, 4.059, 13.534], [8.618, 8.749, 11.954], [6.884, 5.613, 20.281], [8.893, 4.01, 15.646], [4.553, 0.81, 15.92], [2.913, 9.616, 14.825], [5.329, 7.748, 12.91], [6.845, 3.061, 20.097], [3.508, 5.393, 17.102]]}, "run_times": ["melt and quench of 2 cells with the learned potential PET-MAD, 64 runs (171 atoms): 2,069 to 6,524 s each on 4 vCPUs (AMD EPYC, Intel Xeon).", "r²SCAN relaxation, 128 runs (171 atoms): 123 to 849 s each on 16 vCPUs (AMD EPYC, Intel Xeon).", "HSE06 single point, 4 runs (171 atoms): 473 to 707 s each on 16 vCPUs (AMD EPYC)."]}